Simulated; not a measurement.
{"material": "amorphous Si₅₅K₃₀B₁₅ oxide", "nominal_atomic_percent": {"B": 6.06, "K": 12.12, "O": 59.6, "Si": 22.22}, "how_its_cells_were_made": "The learned potential PET-MAD-S 1.6 cooled 6 melts of about 99 atoms (starting temperature 4200 to 4500 K) at 120 K/ps, with its pressure corrected to DFT's, to 45% of their starting temperature, and then to 300 K in a few ps. VASP, in r²SCAN+rVV10 without spin, then relaxed each glass's atoms and volume at 0 K. Springs kept the hot anions from pairing. So fast a quench leaves more disorder than a real glass has, and the composition may really crystallise or unmix.", "cell": "Number 4 of 6. One cell's values scatter about the glass's.", "atoms_in_the_cell": {"B": 6, "K": 12, "O": 59, "Si": 22}, "structure": {"method": "A learned potential's quench, last relaxed in r²SCAN+rVV10 by our DFT code.", "cubic_cell_side_angstrom": 11.326, "positions_angstrom": {"B": [[11.19, 10.05, 9.58], [8.31, 1.65, 0.38], [7.32, 0.77, 9.55], [10.29, 11.1, 7.55], [10.18, 10.31, 3.48], [5.18, 3.03, 5.53]], "K": [[4.69, 6.98, 9.31], [1.03, 5.49, 8.98], [7.81, 2.3, 3.58], [2.79, 0.74, 10.16], [5.91, 3.71, 9.43], [10.18, 5.48, 0.52], [8.35, 9.41, 0.26], [3.3, 1.45, 3.25], [10.19, 7.85, 6.99], [8.34, 4.29, 6.87], [5.28, 4.73, 3.13], [3.25, 4.15, 0.43]], "O": [[5.33, 7.74, 4.3], [5.74, 9.12, 8.14], [4.35, 6.55, 6.5], [1.28, 0.64, 5.53], [5.38, 0.15, 6.99], [1.15, 10.13, 9.16], [1.32, 9.56, 6.48], [10.99, 0.96, 7.67], [3.36, 10.28, 8.13], [2.09, 5.24, 6.33], [7.88, 7.72, 4.37], [7.46, 10.66, 9.41], [1.69, 8.11, 2.35], [9.8, 6.2, 9.2], [4.39, 1.59, 0.86], [9.87, 10.85, 6.3], [4.15, 9.17, 6.03], [10.95, 5.12, 5.46], [6.0, 1.12, 10.12], [10.92, 9.72, 10.91], [7.14, 1.47, 1.11], [0.44, 3.44, 0.25], [0.07, 0.77, 0.16], [7.44, 1.45, 8.28], [7.16, 5.74, 8.62], [0.74, 3.04, 6.81], [8.42, 1.26, 10.42], [5.64, 5.25, 0.3], [8.98, 10.53, 4.03], [10.53, 2.01, 4.97], [4.27, 4.06, 5.74], [5.74, 10.58, 0.54], [8.03, 9.6, 6.96], [9.38, 2.24, 1.05], [3.96, 9.4, 1.99], [1.61, 10.46, 1.38], [7.21, 6.41, 2.18], [10.19, 10.26, 8.66], [5.98, 2.72, 6.65], [7.93, 6.6, 11.08], [0.26, 1.81, 2.44], [3.23, 5.87, 2.29], [10.32, 10.39, 2.07], [2.77, 7.37, 4.55], [3.69, 4.72, 8.38], [0.84, 5.96, 3.37], [2.42, 10.23, 3.94], [8.06, 8.2, 9.13], [11.27, 9.94, 4.22], [9.66, 6.43, 3.25], [10.39, 3.98, 3.18], [5.31, 2.43, 4.37], [6.77, 9.99, 4.99], [7.7, 0.81, 5.81], [2.11, 7.8, 8.32], [5.74, 7.92, 0.51], [1.33, 3.4, 4.36], [6.57, 9.21, 2.55], [7.73, 4.97, 4.39]], "Si": [[11.04, 2.2, 0.87], [6.6, 1.24, 6.92], [1.02, 4.24, 5.75], [5.45, 9.25, 1.39], [10.76, 5.44, 3.83], [4.12, 7.68, 5.37], [2.25, 6.74, 3.11], [7.35, 9.43, 8.4], [8.26, 10.59, 5.61], [6.57, 6.45, 0.67], [4.72, 10.03, 7.28], [3.67, 5.09, 6.86], [8.04, 6.28, 3.59], [1.25, 10.38, 5.08], [11.29, 2.74, 3.71], [2.02, 9.32, 7.99], [0.08, 10.64, 0.87], [8.25, 6.56, 9.42], [2.42, 9.52, 2.45], [5.73, 0.91, 0.38], [0.17, 1.59, 6.26], [6.63, 8.7, 4.08]]}}, "density": {"method": "The volume that VASP's r²SCAN+rVV10 gave after the learned potential's quench.", "known_error": "It was 4% from the measured density (root mean square) in 45 oxide glasses and dense films.", "g_per_cm3": 2.4}, "thermal_conductivity": {"method": "Calculated by the harmonic theory of Allen and Feldman, in r²SCAN+rVV10 without spin, by our plane-wave PAW DFT code. That relaxed the cell's atoms again at its volume, to 0.003 eV/Å, and found its force constants by perturbation theory, at 500 eV and Γ. They were interpolated to 4×4×4 wavevectors, with the long-ranged forces of the Born charges. A mode's diffusivity sums its couplings to the others by the heat flux, and we gave that sum's delta function a Gaussian's standard deviation of 1.4 meV, which is four spacings of the lower half of the modes. The modes have Bose–Einstein statistics, and the structure is frozen at every temperature. Anharmonicity, the long free paths of sound waves, any electrons' heat and a film's interfaces are left out.", "known_error": "It usually reads low, and it failed its check on films. For about 55 bulk oxide glasses at room temperature, it gave a median 0.8 of the measured value, and 0.65 to 1.1 for eight in ten. About a quarter of those were measured as diffusivities, which we multiplied by our own heat capacities. For 19 oxide and nitride films the median was 0.8 too, but that range was 0.5 to 1.6, and it predicted the changes between one laboratory's films no better than assuming none. In–Zn and In–Ga–Zn oxides read 0.45 to 0.75, and no oxide of Hf or Zr could be checked. Other temperatures are nearly unchecked, and the cold values can be much lower still, as Si₃N₄'s was at 100 K.", "at_300_k_w_per_m_k": 0.679, "along_x_y_and_z_at_300_k_w_per_m_k": [0.732, 0.61, 0.696], "by_temperature_w_per_m_k": {"100 K": 0.371, "150 K": 0.49, "200 K": 0.573, "250 K": 0.633, "300 K": 0.679, "400 K": 0.744, "500 K": 0.785, "600 K": 0.813}}, "dielectric_response": {"method": "Perturbation theory in r²SCAN+rVV10 by our DFT code, on a shifted 2×2×2 mesh, with the ions' part from the harmonic modes at Γ. One soft mode can dominate that part in a cell.", "known_error": "These weren't themselves checked against measurements. In 356 oxide cells both constants were a median 2% above those of a method in VASP, whose static constant erred by about 25% against measured oxides. That one was 1.6 to 1.8 times too high for five of nine films with much La or Zr, and only 0.4 to 0.6 of the four highest measured constants, those of Nb₂O₅, SrTa₂O₆, LaLuO₃ and a bismuth borate.", "electronic_dielectric_constant": 2.28, "static_dielectric_constant": 6.11, "mean_born_charges_e": {"B": 2.2, "K": 1.17, "O": -1.63, "Si": 3.12}}, "run_times": ["r²SCAN+rVV10 relaxation, perturbation theory with a field and Allen–Feldman sums in our DFT code (99 atoms): 461 s on 16 vCPUs (AMD EPYC)."]}